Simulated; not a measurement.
{"formula": "CrOF", "space_group": "P2_1/m", "property": "refractive index and optical absorption", "method": {"name": "r²SCAN+U by independent particles, moved to HSE06's gap, without excitons, local fields, phonons or spin–orbit coupling", "program": "dft", "known_error": "We have no test on magnets, and in our tests on 54 other crystals with direct gaps over 1.2 eV, it missed the refractive index measured below the gap by 3% on average."}, "notes": ["In a magnet one shift for all transitions is crude, and those within an ion's own shell, which colour many such crystals, are missing.", "The onsets share the error of HSE06's gap. In our tests on 44 magnetic insulators of 3d metals, HSE06 missed the measured gap, mostly an edge of absorption, by 0.7 eV on average, and was usually too wide.", "Coordinates of k are in the reciprocal axes of the conventional cell.", "The remaining notes are on the crystal's structure and ground state.", "In our tests on oxides, the gap in r²SCAN with a U missed measured ones by 0.5 eV on average, and was about as often too wide as too narrow.", "r²SCAN+U can choose the wrong magnetic order, or give one to a crystal that really has none."], "values": {"refractive_index_at_long_wavelengths": 1.86, "electronic_permittivity": 3.45, "refractive_index_at_589_nm": 1.9, "refractive_index_at_589_nm_by_polarisation": {"at 25° from a": 1.88, "at 19° from c": 1.9, "along b": 1.92}, "birefringence_at_long_wavelengths": 0.044, "birefringence_at_589_nm": 0.039, "abbe_number": 25, "onset_of_direct_absorption_at_1_per_μm_eV": 3.6, "onset_above_band_gap_eV": 0.12, "onset_of_direct_absorption_at_10_per_μm_eV": 4.28, "direct_absorption_at_589_nm_per_μm": 0, "efficiency_of_an_ideal_solar_cell_0.5_μm_thick_by_direct_absorption_percent": 0.9}, "structure": {"cell": {"a": 7.623, "b": 2.993, "c": 12.726, "beta": 95.82}, "sites": [["Cr", "2e", 0.119, 0.25, 0.2408], ["Cr", "2e", 0.2277, 0.25, 0.6581], ["Cr", "2e", 0.6609, 0.25, 0.5423], ["Cr", "2e", 0.8364, 0.25, 0.9699], ["O", "2e", 0.0207, 0.25, 0.7285], ["O", "2e", 0.0285, 0.25, 0.0833], ["O", "2e", 0.2572, 0.25, 0.3719], ["O", "2e", 0.4117, 0.25, 0.5611], ["F", "2e", 0.2983, 0.25, 0.9826], ["F", "2e", 0.6743, 0.25, 0.2616], ["F", "2e", 0.7262, 0.25, 0.8186], ["F", "2e", 0.8666, 0.25, 0.4367]], "relaxed_in": "r²SCAN+U (U = 1 eV on Cr)", "starting_structure": "a calculated one from the Alexandria database"}, "ground_state": {"method": "r²SCAN+U", "program": "dft", "energy_above_hull_meV_per_atom": 93, "magnetic_order": "ferrimagnetic"}, "notes_on_the_results": {"notes": ["Every transition is moved up by 1.54 eV, which makes the least direct gap 3.52 eV, as in HSE06. The band gap in HSE06 is 3.48 eV, and without phonons nothing is absorbed between the two.", "The transition across r²SCAN+U's least direct gap, at a point near k = (0, 0.33, 0), is forbidden or nearly so: its Kane energy 2|p|²/m is under 0.01 eV. No transition at that point up to 3.0 eV higher has a mean Kane energy of 1 eV.", "Some polarisation reaches 1 per μm at 3.58 eV, and at 4.14 eV all of them do, a spread of 0.55 eV. The first polarisation lies at 32° from a and the last at 34° from a, 2° apart.", "Up to 11 eV, the mean ε₂, smoothed by 0.1 eV, has peaks of 0.63 at 4.3 eV, 2.3 at 5.7 eV, 4.8 at 8.1 eV and 4.1 at 10.0 eV.", "The remaining notes are on the crystal's structure and ground state.", "Another structure of this formula, one from the Materials Project in space group Pmmn, lies 58 meV per atom below the crystal."]}, "run_times": {"this_property": ["HSE06 single point with band energies (24 atoms, 30 k-points, bands at 10 k-points, spin-polarised): 2.0 min on 16 vCPUs (Intel Xeon).", "r²SCAN+U single point with independent-particle optics (24 atoms, 140 k-points, 70-point k-mesh for the optics, 214 bands, k·p interpolation between the k-points, spin-polarised): 64 s on 16 vCPUs (Intel Xeon).", "r²SCAN+U single point with independent-particle optics (24 atoms, 140 k-points, 1 k-point for the optics, 73 empty bands, spin-polarised): 2.4 min on 16 vCPUs (Intel Xeon).", "Together these used 87 vCPU-minutes."]}}